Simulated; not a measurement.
{"formula": "CH3O3PPb", "space_group": "R-3", "property": "surface energy and band edges", "of": {"face": "(1 1 -2 0)", "termination": "H, with half a plane of H at 0.34 Å and C at 0.80 Å beneath it as cut"}, "method": {"name": "r²SCAN+rVV10 on a slab, with HSE06 for the band edges that are marked so", "program": "dft", "known_error": "In our tests on ten faces, ionisation energies were on average 0.4 eV off in HSE06 and 0.8 in r²SCAN, and up to 1.1 and 1.7 too low (MgO), and seven faces' affinities 0.3 and 0.4 eV off on average, and up to 0.9 and 1.2; the surface energy is untested."}, "notes": ["The cut isn't flat, but goes round some atoms.", "The cut breaks 2.6 Pb–O (2.42 Å) bonds per nm², for the two new faces together.", "The slab is bare and stoichiometric. A learned potential (PET-OMat) chose its cut and starting positions, from which r²SCAN+rVV10 relaxed it, with its middle held. A reconstruction may have been missed.", "The remaining notes are on the crystal's structure and ground state.", "The gap in r²SCAN+rVV10 is typically 20 to 30% too narrow, by our tests.", "With spin–orbit coupling a gap in r²SCAN+rVV10 is usually too narrow, so it needn't be nearer the real one than the gap without."], "caution": "The crystal's structure or ground state is in some doubt; see the notes after the results.", "values": {"surface_energy_J_per_m2": 0.17, "ionisation_energy_eV": 6.35, "electron_affinity_eV": 1.75, "ionisation_energy_hse06_eV": 6.85, "electron_affinity_hse06_eV": 1.55, "gap_at_face_eV": 4.6, "tensile_surface_stress_averaged_over_directions_N_per_m": 0.1, "outer_atoms_move_out_from_slab_middle_A": {"H": -0.12}}, "structure": {"cell": {"a": 19.504, "c": 6.89}, "sites": [["Pb", "18f", 0.0479, 0.4455, 0.3621], ["H", "18f", 0.0193, 0.1507, 0.3415], ["H", "18f", 0.0795, 0.1616, 0.136], ["H", "18f", 0.0919, 0.8759, 0.3504], ["C", "18f", 0.0715, 0.1923, 0.2585], ["P", "18f", 0.0601, 0.4536, 0.8379], ["O", "18f", 0.0169, 0.7641, 0.9489], ["O", "18f", 0.0137, 0.4056, 0.0149], ["O", "18f", 0.0101, 0.4723, 0.6994]], "relaxed_in": "r²SCAN+rVV10", "starting_structure": "a calculated one from the Materials Project", "slab": {"atoms": 162, "thickness_A": 29.3, "surface_cell": {"a": 6.89, "b": 11.49, "gamma": 78.5}}}, "ground_state": {"method": "r²SCAN+rVV10", "program": "dft", "energy_above_hull_meV_per_atom": 22, "magnetic_order": "none"}, "notes_on_the_results": {"notes": ["The values leave out spin–orbit coupling, which takes the crystal's gap from 4.60 to 4.46 eV, and can move both band edges.", "Some cuts of the crystal, or forms of them, were left out for a molecule that they have, so a lower one may have been missed. A crystal with a scheduled precursor beside another sort of molecule isn't calculated here, since that molecule could be a reagent, and Schedule 2B of the Chemical Weapons Convention lists the precursor as one for chemical weapons.", "The remaining notes are on the crystal's structure and ground state.", "The ground state's band edges weren't searched for again with spin–orbit coupling, so its gap with that may be too wide."]}, "run_times": {"this_property": ["The learned potential PET-OMat, first guess at the structure, which DFT may not use (54 atoms): 15 s on 4 vCPUs (AMD EPYC).", "The learned potential PET-OMat, screening and relaxations of candidate slabs, 4 runs: from 8.1 min (at most 128 atoms, 1 face) to 13 min (at most 200 atoms, 7 faces) on 16 vCPUs, summing to 41 min.", "r²SCAN+rVV10 relaxation in a fixed cell, 5 runs (cell with vacuum): from 56 s (108 atoms, 6 k-points, 8 steps) to 2.3 min (108 atoms, 4 k-points, 11 steps) on 16 vCPUs, summing to 7.2 min.", "r²SCAN+rVV10 single point, 10 runs: from 10 s (54 atoms, 18 k-points) to 49 s (162 atoms, 6 k-points, cell with vacuum) on 16 vCPUs (AMD EPYC), summing to 4.5 min.", "r²SCAN+rVV10 single point with band energies, 4 runs: from 8 s (54 atoms, 7 k-points, bands at 1 k-point) to 2.1 min (162 atoms, 6 k-points, bands at 11 k-points, cell with vacuum) on 16 vCPUs (AMD EPYC), summing to 3.7 min.", "HSE06 single point with band energies (54 atoms, 7 k-points, bands at 2 k-points): 35 s on 16 vCPUs (AMD EPYC).", "HSE06 single point, 2 runs (108 atoms, cell with vacuum): 1.8 min (2 k-points) and 2.0 min (4 k-points) on 16 vCPUs (AMD EPYC).", "Together these used 16 vCPU-hours.", "These runs were for 3 cuts of its faces together."]}}